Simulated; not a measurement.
{"formula": "C10H16FeN6O2", "space_group": "Cc", "property": "electric field gradients and quadrupole couplings", "method": {"name": "r²SCAN+rVV10", "program": "dft", "known_error": "In our tests on 74 crystals, 83 quadrupole couplings of various elements lay typically 10% from the measured ones, and within 25% four times in five, though small ones can be far off."}, "notes": ["The gradients are for atoms at rest. Vzz is the tensor's principal value of largest size. A coupling is the size of eQVzz/h, for the isotope's tabulated quadrupole moment Q (Stone, IAEA, INDC(NDS)-0833, 2021). A site's number counts its element's sites in the structure's order.", "Our tests had no ²H, and no ¹⁴N in a molecule. Where water or a CH₃, NH₃ or NH₄ group turns, a measured coupling is an average, and can be far smaller.", "The remaining notes are on the crystal's structure and ground state.", "In a crystal of molecules, the gap in r²SCAN+rVV10 was typically 35 to 45% narrower than by G₀W₀ in our tests."], "values": {"sites": {"Fe": {"Vzz_1e21_V_per_m2": 5.41, "asymmetry": 0.65}, "C1": {"Vzz_1e21_V_per_m2": 3.56, "asymmetry": 0.24}, "C2": {"Vzz_1e21_V_per_m2": -3.77, "asymmetry": 0.21}, "C3": {"Vzz_1e21_V_per_m2": -2.41, "asymmetry": 0.51}, "C4": {"Vzz_1e21_V_per_m2": 3.5, "asymmetry": 0.18}, "C5": {"Vzz_1e21_V_per_m2": -2.27, "asymmetry": 0.6}, "C6": {"Vzz_1e21_V_per_m2": -2.26, "asymmetry": 0.63}, "C7": {"Vzz_1e21_V_per_m2": 3.36, "asymmetry": 0.15}, "C8": {"Vzz_1e21_V_per_m2": -2.38, "asymmetry": 0.51}, "C9": {"Vzz_1e21_V_per_m2": -3.8, "asymmetry": 0.19}, "C10": {"Vzz_1e21_V_per_m2": 3.43, "asymmetry": 0.1}, "O1": {"Vzz_1e21_V_per_m2": 12.2, "asymmetry": 0.19, "isotope": "17O", "quadrupole_coupling_size_MHz": 7.54, "highest_NQR_line_MHz": 2.24}, "O2": {"Vzz_1e21_V_per_m2": 12.6, "asymmetry": 0.17, "isotope": "17O", "quadrupole_coupling_size_MHz": 7.83, "highest_NQR_line_MHz": 2.33}, "N1": {"Vzz_1e21_V_per_m2": -5.6, "asymmetry": 0.12, "Vzz_axis": "at 85° to its shortest bond (to C)", "isotope": "14N", "quadrupole_coupling_size_MHz": 2.77, "highest_NQR_line_MHz": 2.16}, "N2": {"Vzz_1e21_V_per_m2": 1.09, "asymmetry": 0.42, "Vzz_axis": "at 80° to its shortest bond (to O)", "isotope": "14N", "quadrupole_coupling_size_MHz": 0.539, "highest_NQR_line_MHz": 0.46}, "N3": {"Vzz_1e21_V_per_m2": -5.67, "asymmetry": 0.15, "Vzz_axis": "at 88° to its shortest bond (to C)", "isotope": "14N", "quadrupole_coupling_size_MHz": 2.8, "highest_NQR_line_MHz": 2.21}, "N4": {"Vzz_1e21_V_per_m2": -5.68, "asymmetry": 0.15, "Vzz_axis": "at 89° to its shortest bond (to C)", "isotope": "14N", "quadrupole_coupling_size_MHz": 2.81, "highest_NQR_line_MHz": 2.21}, "N5": {"Vzz_1e21_V_per_m2": -5.65, "asymmetry": 0.12, "Vzz_axis": "at 88° to its shortest bond (to C)", "isotope": "14N", "quadrupole_coupling_size_MHz": 2.79, "highest_NQR_line_MHz": 2.18}, "N6": {"Vzz_1e21_V_per_m2": 1.02, "asymmetry": 0.04, "Vzz_axis": "at 78° to its shortest bond (to O)", "isotope": "14N", "quadrupole_coupling_size_MHz": 0.505, "highest_NQR_line_MHz": 0.384}, "H1": {"Vzz_1e21_V_per_m2": 2.71, "asymmetry": 0.08, "isotope": "2H", "quadrupole_coupling_size_MHz": 0.188, "highest_NQR_line_MHz": 0.144}, "H2": {"Vzz_1e21_V_per_m2": 2.79, "asymmetry": 0.07, "isotope": "2H", "quadrupole_coupling_size_MHz": 0.193, "highest_NQR_line_MHz": 0.148}, "H3": {"Vzz_1e21_V_per_m2": 2.75, "asymmetry": 0.08, "isotope": "2H", "quadrupole_coupling_size_MHz": 0.19, "highest_NQR_line_MHz": 0.146}, "H4": {"Vzz_1e21_V_per_m2": 2.77, "asymmetry": 0.08, "isotope": "2H", "quadrupole_coupling_size_MHz": 0.191, "highest_NQR_line_MHz": 0.148}, "H5": {"Vzz_1e21_V_per_m2": 2.89, "asymmetry": 0.11, "isotope": "2H", "quadrupole_coupling_size_MHz": 0.2, "highest_NQR_line_MHz": 0.155}, "H6": {"Vzz_1e21_V_per_m2": 2.68, "asymmetry": 0.1, "isotope": "2H", "quadrupole_coupling_size_MHz": 0.185, "highest_NQR_line_MHz": 0.144}, "H7": {"Vzz_1e21_V_per_m2": 2.75, "asymmetry": 0.08, "isotope": "2H", "quadrupole_coupling_size_MHz": 0.19, "highest_NQR_line_MHz": 0.146}, "H8": {"Vzz_1e21_V_per_m2": 3.06, "asymmetry": 0.11, "isotope": "2H", "quadrupole_coupling_size_MHz": 0.211, "highest_NQR_line_MHz": 0.164}, "H9": {"Vzz_1e21_V_per_m2": 2.93, "asymmetry": 0.11, "isotope": "2H", "quadrupole_coupling_size_MHz": 0.202, "highest_NQR_line_MHz": 0.157}, "H10": {"Vzz_1e21_V_per_m2": 2.74, "asymmetry": 0.08, "isotope": "2H", "quadrupole_coupling_size_MHz": 0.189, "highest_NQR_line_MHz": 0.146}, "H11": {"Vzz_1e21_V_per_m2": 2.72, "asymmetry": 0.07, "isotope": "2H", "quadrupole_coupling_size_MHz": 0.188, "highest_NQR_line_MHz": 0.145}, "H12": {"Vzz_1e21_V_per_m2": 2.88, "asymmetry": 0.11, "isotope": "2H", "quadrupole_coupling_size_MHz": 0.199, "highest_NQR_line_MHz": 0.155}, "H13": {"Vzz_1e21_V_per_m2": 2.78, "asymmetry": 0.06, "isotope": "2H", "quadrupole_coupling_size_MHz": 0.192, "highest_NQR_line_MHz": 0.147}, "H14": {"Vzz_1e21_V_per_m2": 2.74, "asymmetry": 0.07, "isotope": "2H", "quadrupole_coupling_size_MHz": 0.189, "highest_NQR_line_MHz": 0.145}, "H15": {"Vzz_1e21_V_per_m2": 2.81, "asymmetry": 0.08, "isotope": "2H", "quadrupole_coupling_size_MHz": 0.194, "highest_NQR_line_MHz": 0.15}, "H16": {"Vzz_1e21_V_per_m2": 2.72, "asymmetry": 0.08, "isotope": "2H", "quadrupole_coupling_size_MHz": 0.188, "highest_NQR_line_MHz": 0.145}}}, "structure": {"cell": {"a": 12.951, "b": 8.834, "c": 11.517, "beta": 100.59}, "sites": [["Fe", "4a", -0.0011, 0.2288, -0.0017], ["C", "4a", -0.0011, 0.0649, 0.6873], ["C", "4a", 0.0676, 0.1927, 0.1582], ["C", "4a", 0.1363, 0.0732, 0.33], ["C", "4a", 0.1799, 0.423, 0.1868], ["C", "4a", 0.1873, 0.2071, 0.3289], ["C", "4a", 0.2948, 0.0444, 0.0989], ["C", "4a", 0.3055, 0.2265, 0.6603], ["C", "4a", 0.3445, 0.1339, 0.0313], ["C", "4a", 0.4175, 0.1004, 0.5341], ["C", "4a", 0.4874, 0.0985, 0.9153], ["O", "4a", 0.1535, 0.3248, 0.8721], ["O", "4a", 0.377, 0.4748, 0.9118], ["N", "4a", 0.0635, 0.0664, 0.2258], ["N", "4a", 0.0879, 0.2908, 0.928], ["N", "4a", 0.1439, 0.279, 0.2247], ["N", "4a", 0.3403, 0.0971, 0.6004], ["N", "4a", 0.4189, 0.0443, 0.9927], ["N", "4a", 0.4244, 0.4155, 0.4539], ["H", "4a", -0.028, 0.2814, 0.3989], ["H", "4a", 0.0694, 0.417, 0.4561], ["H", "4a", 0.0268, 0.1207, 0.6142], ["H", "4a", 0.1137, 0.5006, 0.1651], ["H", "4a", 0.1437, -0.016, 0.3948], ["H", "4a", 0.237, 0.4703, 0.2587], ["H", "4a", 0.2552, 0.2999, 0.5974], ["H", "4a", 0.2316, 0.0672, 0.145], ["H", "4a", 0.2518, 0.2557, 0.3901], ["H", "4a", 0.2155, 0.4072, 0.1087], ["H", "4a", 0.2614, 0.1871, 0.7264], ["H", "4a", 0.3331, 0.2506, 0.0047], ["H", "4a", 0.3731, 0.2914, 0.7034], ["H", "4a", 0.4728, 0.0361, 0.832], ["H", "4a", 0.4178, 0.4698, 0.1568], ["H", "4a", 0.5025, 0.3578, 0.2612]], "relaxed_in": "r²SCAN+rVV10", "starting_structure": "a measured one from the Crystallography Open Database"}, "ground_state": {"method": "r²SCAN+rVV10", "program": "dft", "energy_above_hull_meV_per_atom": 307, "magnetic_order": "none"}, "notes_on_the_results": {"notes": ["By Löwdin's projections, N3's p orbital along the axis of Vzz holds 1.49 electrons, and the two across it 1.18 each on average; N4's p orbital along the axis of Vzz holds 1.49 electrons, and the two across it 1.18 each on average; N5's p orbital along the axis of Vzz holds 1.48 electrons, and the two across it 1.18 each on average. These counts move charge from anions to cations, so they compare only between sites with like neighbours, and to about 0.03 electron. In our tests such counts followed large changes of a gradient, but not always those of about 10%.", "The remaining notes are on the crystal's structure and ground state.", "Its volume ends 5% smaller than in the measured structure from which it began. The calculation leaves out thermal and zero-point expansion."]}, "run_times": {"this_property": ["r²SCAN+rVV10 single point with electric field gradients (70 atoms, 72 k-points): 44 s on 16 vCPUs (Intel Xeon).", "r²SCAN+rVV10 single point (70 atoms, 72 k-points): 1.7 min on 16 vCPUs (Intel Xeon).", "Together these used 38 vCPU-minutes."]}}